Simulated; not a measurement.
{"formula": "BaMg2Zn4Al", "space_group": "R-3m", "property": "plasma frequency and Fermi velocity", "method": {"name": "r²SCAN", "program": "The DFT code and BoltzTraP2 26.3.1", "known_error": "In our tests on 28 metals, its plasma frequencies missed the measured ones by 13% in the median and were mostly too high, most of all in the magnets Fe and FeSn, at 1.7 and 2.6 times the measured."}, "notes": ["BoltzTraP2 interpolated the bands from 7595 irreducible k-points. The sums over the Fermi surface are at 300 K, without spin–orbit coupling. The plasma frequency is Drude's, unscreened. All electrons are taken to have one mean free path λ, which isn't calculated. Correlations that make electrons heavier are left out."], "structure": {"cell": {"a": 4.512, "c": 29.748}, "sites": [["Ba", "3a", 0, 0, 0], ["Mg", "6c", 0, 0, 0.2298], ["Zn", "6c", 0, 0, 0.1274], ["Zn", "6c", 0, 0, 0.4113], ["Al", "3b", 0, 0, 0.5]], "relaxed_in": "r²SCAN", "starting_structure": "a calculated one from the Alexandria database"}, "values": {"plasma_frequency_eV": 5.19, "rms_fermi_velocity_1e5_m_per_s": 7.4, "resistivity_times_mean_free_path_1e-16_ohm_m2": 14.5, "lowest_plasma_frequency_eV": 2.48, "highest_plasma_frequency_eV": 6.11, "resistivity_times_mean_free_path_along_best_axis_1e-16_ohm_m2": 10.8, "resistivity_times_mean_free_path_along_worst_axis_1e-16_ohm_m2": 48.3}, "ground_state": {"method": "r²SCAN", "program": "dft", "energy_above_hull_meV_per_atom": 130, "magnetic_order": "none"}, "notes_on_the_results": {"notes": ["The plasma frequency is 6.11 eV in the ab plane and 2.48 along c, with a root mean square of 5.19. On their own k-mesh, these sums have 0.41 states per eV and atom at the Fermi level.", "The resistivity times λ is 10.8 × 10⁻¹⁶ Ω m² in the ab plane and 48.3 along c, with a harmonic mean of 14.5."]}, "run_times": {"this_property": ["r²SCAN single point with band energies (8 atoms, 338 k-points, bands at 50 k-points): 17 s on 4 vCPUs (Intel Xeon).", "r²SCAN single point with band energies, 15 runs (8 atoms, 338 k-points): from 9 s (bands at 320 k-points) to 52 s (bands at 1,519 k-points) on 16 vCPUs, summing to 4.9 min.", "BoltzTraP2, band interpolation and Boltzmann transport, 5 runs (8 atoms, 7 bands): from 9 s (50 irreducible k-points) to 53 s (2,317 irreducible k-points) on 4 vCPUs (AMD EPYC), summing to 1.7 min.", "BoltzTraP2, band interpolation and Boltzmann transport (8 atoms, 7 bands, 7,595 irreducible k-points): 3.4 min on 32 vCPUs (Intel Xeon).", "Together these used 3.2 vCPU-hours."]}}